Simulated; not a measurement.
{"step": "SiH3N(CH3)2* → N(CH3)2* + SiH3*", "covered_by": "F*, 18 in the cell, or 14.5 a nm²", "face": "tetragonal WSi₂(112)", "about": "Part of a network of reactions for the thermal atomic layer deposition of WSi2 on itself. The slab was cut from the crystal at rev-vdW-DF2's lattice (a = 3.226, c = 7.858 Å), and is 8.4 Å thick, with its lowest 57% of atoms held and Si outermost. In rev-vdW-DF2 it had the lowest surface energy of 19 endings of 9 low-index faces that aren't polar, each in its smallest cell, at chemical potentials midway between those of the film's equilibria with its two neighbouring solids. In rev-vdW-DF2's tests of this slab with Cl, CO and an adatom, a finer k-mesh than the energies' moved an energy of adsorption by up to 0.005 eV (0.3%), a wider cell (where the site was the same) by 0.04 eV (2.4%), and more held layers by 0.09 eV (5.5%), where the percentages are of those energies' mean size. Its outer atoms shift off their symmetric places, in patterns that lie within 0.02 eV a cell of one another. The film is taken to be this form of the crystal, though it may grow in another, or be amorphous.", "method": "Plane-wave PAW DFT in our DFT code. rev-vdW-DF2 made the structures and vibrations, from starts that learned potentials proposed, and r²SCAN+rVV10, optB88-vdW and RPBE are single points on those structures. optB88-vdW is close kin to rev-vdW-DF2, so their agreement shows little. RPBE has no dispersion, so it binds large fragments too weakly, to the slab and to each other. A star marks what is adsorbed. Energies are electronic, with no zero-point energy unless they say so. PET-MAD ran with D3 dispersion. The slab is W24Si60, with its lowest 48 atoms held, in a cell of 1.24 nm² by 25 Å, with a dipole correction. Its k-mesh is 2×2 shifted for structures and 3×3 for energies, which are extrapolated from a Gaussian smearing of 0.2 eV. Each energy had a search for lower electronic states. rev-vdW-DF2's also tested for a magnet, and the other methods have spin only where it found one. In a bond or a structure the slab's atoms are marked (s) and the layer's (l), and z is from the slab's highest atom under the layer alone. Atoms count as bonded within 1.22 times the sum of their covalent radii plus 0.1 Å, and hollows of different stacking aren't told apart. Wavenumbers are with the slab held still, so by the reduced mass the stretch of a bond to one of its atoms is too low, by up to about half where that atom is much the lighter. The layer is held still too, so the stretch of a heavy atom's bond to one of its light atoms can be several times too low. The layer's copies are spectators, and whatever the equation names is added to them. Every structure has that same count, which stay whole on the slab but are arranged anew, and its energy is taken against the layer alone, as its own search arranged it, which needn't be the lowest way. What is added can squeeze the spectators into the rest of a small cell, which can cost more than on a wide face at this coverage. Only a metal atom that is added, bare or in a complex, may bond to spectators, and not if one of its ligands is their like. Any other bond to one counts as another species, and so as another step. Whether such a layer would form, or last at a process's temperature, isn't tested here. Each reactant and product is at its lowest found, in a cell of its own with the whole layer. But SiH3N(CH3)2* was sought by landing the free molecule, so a lower form may lie behind a barrier. A path may pass through such a form, and the values still count from the given one.", "the_layer_alone_in_rev-vdW-DF2": {"copies_by_their_bonds": {"F to 1 Si": 12, "F to 1 Si and 1 W": 4, "F to 2 Si": 2}, "it_rebuilds_the_face": "It moves atoms of the slab by up to about 1.5 Å."}, "search": "The learned potential PET-MAD began 18 scans and 40 guesses with the bonds half made, tried tops in 112 further arrangements of the spectators, and refined the lowest. DFT tried 1 of its lowest paths, and a lower one may exist. Moves between sites, of the spectators too, are taken to be faster than the step.", "known_errors": ["Against 15 barriers of small molecules on Ru, Rh, Ir and NiAl, derived from measurements (three are those of functionals that match molecular beams, one of them RPBE), the mean absolute error was 0.41 eV (46% of the mean size) in rev-vdW-DF2, 0.50 (55%) in r²SCAN+rVV10, 0.35 (39%) in optB88-vdW and 0.16 (18%) in RPBE. On average rev-vdW-DF2 put the 7 from the gas 0.56 eV (77%) too low, the 5 splittings on the surface 0.29 eV (31%) too low and the 3 recombinations 0.28 eV (22%) too high. In rev-vdW-DF2, 29 differences between them of over 0.2 eV (0.87 on average) were 58% off, and 86% had the right sign. So rev-vdW-DF2 missed our pass mark (0.2 eV and 25%, with differences under 50% off and 85% right in sign). RPBE met it. Trends between faces are barely tested. No measured case had a halogen, a precursor or a large ligand, or was on Mo or a silicide.", "That check is of clean faces. Among spectators only two values were checked, water's binding among O on Ru and CO's barrier to burning among O on Rh (with 0.44 of a layer, against the measured 0.5), and the mean absolute error was 0.18 eV (20% of the mean size) in rev-vdW-DF2, 0.33 (37%) in r²SCAN+rVV10, 0.18 (21%) in optB88-vdW and 0.27 (30%) in RPBE. These are too few for a pass.", "A lower arrangement may exist. A fragment that is no step's reactant has seldom had such a start.", "Of 161 random states and tops on covered faces, a search twice as long from another seed found one lower by over 0.1 eV for 29 (18%), by 1.12 eV at most, and only a higher one for 25. It found one for 1 of the 2 that had none.", "In 14 random cases with no spin in the narrower cells, VASP's r²SCAN+rVV10 gave the saddles' heights over their two ends within 0.008 eV of this program's on average (1.0% of their mean size), and 0.04 eV at worst."], "outcome": "The top is a saddle that was converged on DFT's forces, with a negative curvature along its mode. DFT relaxations from its two sides gave the structures before and after it. Those could stop at 0.05 eV/Å, so either may be a shelf and no true minimum.", "top_above_the_reactants_eV": {"covered": {"r²SCAN+rVV10": 2.66, "optB88-vdW": 2.75, "RPBE": 3.0}, "clean": {"rev-vdW-DF2": 0.61, "r²SCAN+rVV10": 0.7, "optB88-vdW": 0.64, "RPBE": 0.63}}, "top_above_the_free_molecule_eV": {"covered": {"r²SCAN+rVV10": 1.63, "optB88-vdW": 1.79, "RPBE": 3.94, "signs": "agree"}, "clean": {"rev-vdW-DF2": -0.71, "r²SCAN+rVV10": -0.73, "optB88-vdW": -0.69, "RPBE": 0.39}}, "rise_of_the_top_from_the_clean_face_eV": {"r²SCAN+rVV10": 2.35, "optB88-vdW": 2.48, "RPBE": 3.54, "signs": "agree"}, "rates": {"about": "By transition-state theory, at kT/h over the highest in free energy of the top and the two sides, with no tunnelling, diffusion or count of equivalent paths. Where two fragments meet, a constant is per site, and is to be multiplied by both coverages. The adsorbate's atoms vibrate harmonically on a rigid slab, with imaginary modes and those under 50 cm⁻¹ raised to that, which understates the entropy of what is loosely bound. They leave out the layer's own vibrations and the entropy of its arrangements. The products apart have no energy here, so no rise to them is counted.", "°C": [200, 300, 400], "forward": {"rev-vdW-DF2_zero_point_change_to_the_top_eV": -0.1, "rev-vdW-DF2_prefactor_over_the_top_at_300_°C_per_s": "2.2e+13", "log10_rate_constant_per_s": {"rev-vdW-DF2": [-15.9, -10.7, -7.1], "r²SCAN+rVV10": [-14.0, -9.1, -5.7], "optB88-vdW": [-15.0, -10.0, -6.5], "RPBE": [-17.6, -12.1, -8.3], "range": [3.6, 3.0, 2.6], "range_without_RPBE": [1.9, 1.6, 1.4]}}, "from_the_gas": {"about": "Of an ideal gas that is trapped at every collision, and then either leaves or takes this step, on 15 sites a nm². It assumes a free way to where the path begins, which may be a ready hole in the layer, so the real chance may be orders of magnitude lower.", "collisions_per_site_and_s_at_10_Pa": [9300.0, 8500.0, 7800.0], "log10_chance_per_collision_if_the_way_in_is_free": {"rev-vdW-DF2": [-27.3, -23.4, -20.7], "r²SCAN+rVV10": [-23.9, -20.7, -18.3], "optB88-vdW": [-25.6, -22.1, -19.6], "RPBE": [-48.5, -41.0, -35.7], "range": [24.6, 20.3, 17.4], "range_without_RPBE": [3.4, 2.7, 2.4]}}}, "in_rev-vdW-DF2": {"apart": {"SiH3N(CH3)2*": "N to 1 Si", "SiH3*": "Si to 1 Si"}, "along_the_path": {"before": {"eV_against_the_top_on_the_structures_mesh": -2.09, "parting_N5–Si10_Å": 1.87, "bonded": "N to 1 Si"}, "top": {"eV_against_the_top_on_the_structures_mesh": 0.0, "parting_N5–Si10_Å": 2.47, "bonded": "N to 1 Si; Si to 1 Si"}, "after": {"eV_against_the_top_on_the_structures_mesh": -0.28, "parting_N5–Si10_Å": 3.0, "bonded": "N to 1 Si; Si to 1 Si"}}, "at_the_top": {"bonds_to_the_slab_Å": {"N5–Si(s)": [1.81], "Si10–Si(s)": [2.62]}, "own_bonds_Å": {"C1–N5": 1.46, "N5–C6": 1.46, "Si10–H11": 1.48, "Si10–H12": 1.49, "Si10–H13": 1.49}, "bader_charge_e": -0.2, "bader_charges_e": {"C1": 0.32, "N5": -1.38, "C6": 0.32, "Si10": 2.16}, "work_function_eV": {"the_layer_alone": 6.47, "with_it": 5.43}, "moment_of_the_cell_μB": 0.72, "wavenumbers_cm-1": "127i 100 117 137 151 184 195 237 253 267 290 376 511 567 643 846 900 926 987 1024 1045 1087 1143 1213 1390 1409 1417 1421 1433 1441 2174 2195 2212 2934 2955 2982 3017 3052 3087", "to_the_nearest_spectators_Å": ["H3–F(l) 2.16", "H3–F(l) 2.23", "H8–F(l) 2.25"], "structure_Å": "C1 0.00 0.00 1.56; H2 -0.13 0.18 2.64; H3 -0.93 0.31 1.06; H4 0.12 -1.08 1.39; N5 1.15 0.74 1.06; C6 1.33 2.06 1.65; H7 0.50 2.74 1.40; H8 2.27 2.51 1.32; H9 1.36 1.97 2.75; Si10 2.93 -0.72 1.95; H11 3.93 -1.82 1.97; H12 1.80 -1.19 2.80; H13 3.52 0.52 2.51; Si(s) 2.04 0.08 -0.38; F(l) -1.92 2.23 1.03; F(l) -2.61 -1.15 1.19; F(l) 4.52 2.43 1.19"}}, "notes": ["In RPBE the reactant lies above the free molecule at this structure, so barriers and rates from that state mean little there."], "doubts": ["Some of these results are doubtful; see the notes after them."], "notes_on_the_results": {"doubts": ["SiH3N(CH3)2*, with the layer, moves an atom of the slab by about 1.48 Å, so it doesn't simply lie on the face as that was cut.", "SiH3*, with the layer, moves an atom of the slab by about 1.4 Å, so it doesn't simply lie on the face as that was cut.", "In rev-vdW-DF2 2 of 3 starts of SiH3* on the clean face didn't stay as they were. The lowest of those became SiH2* + H*, 0.44 eV below the given state, which may be short-lived.", "The top, with the layer, moves an atom of the slab by about 1.69 Å, so it doesn't simply lie on the face as that was cut."]}, "run_times": ["a search for a fragment's layers with the learned potential PET-MAD (113 atoms): 4,293 s on 16 vCPUs (AMD EPYC).", "anneals by molecular dynamics, and relaxations with a learned potential, and not DFT (102 atoms): 101 s on one shared H100.", "relaxations with a learned potential, and not DFT (102 atoms): 2 s on one shared H100.", "rev-vdW-DF2 relaxation of a slab in our DFT code, 5 runs (102 atoms): 96 to 160 s each on 16 vCPUs (AMD EPYC, Intel Xeon).", "rev-vdW-DF2 single point on a slab in our DFT code, with a search for lower electronic states, 3 runs (102 to 115 atoms): 22 to 428 s each on 16 vCPUs (AMD EPYC).", "a search for a fragment's poses with the learned potential PET-MAD (97 atoms): 691 s on 16 vCPUs (Intel Xeon).", "a search for a step's saddles with the learned potential PET-MAD, 2 runs (97 to 115 atoms): 1,802 to 1,996 s each on 16 vCPUs (AMD EPYC, Intel Xeon).", "a search for a fragment's poses among spectators with the learned potential PET-MAD (115 atoms): 913 s on 16 vCPUs (AMD EPYC).", "rev-vdW-DF2 search for a saddle and its ends in our DFT code, with the learned potential PET-MAD choosing the steps (115 atoms): 443 s on 16 vCPUs (AMD EPYC).", "r²SCAN+rVV10 single point on a slab in our DFT code, with a search for lower electronic states (102 atoms): 190 s on 16 vCPUs (AMD EPYC).", "optB88-vdW single point on a slab in our DFT code, with a search for lower electronic states (102 atoms): 65 s on 16 vCPUs (AMD EPYC).", "RPBE single point on a slab in our DFT code, with a search for lower electronic states (102 atoms): 36 s on 16 vCPUs (Intel Xeon).", "r²SCAN+rVV10 single point on a slab in our DFT code, with a search for lower electronic states (115 atoms): 308 s on 32 vCPUs (AMD EPYC).", "optB88-vdW single point on a slab in our DFT code, with a search for lower electronic states (115 atoms): 152 s on 32 vCPUs (AMD EPYC).", "RPBE single point on a slab in our DFT code, with a search for lower electronic states (115 atoms): 131 s on 32 vCPUs (AMD EPYC).", "rev-vdW-DF2 force constants of an adsorbate by finite differences in our DFT code, 3 runs (115 atoms): 323 to 386 s each on 16 vCPUs (AMD EPYC)."]}